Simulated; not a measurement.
{"series": "A free film of a compound in the phase cubic P-43m (the rhombohedral R3m phase before any strain) with (111) faces, 5 layers of cations thick, at +1.5% biaxial strain, bare", "what_changes": "the compound", "about": "These values are gathered from the members' own records, and the series may have further members that aren't given here. A pair of members is compared in the methods that have both. The methods disagree on it if two put it in opposite orders, each by more than any stated margin, and it's otherwise too close to tell if one is within that margin. Signs are counted likewise. A percentage is null where the mean size is within the margin. Agreement between methods doesn't show that they're right.", "quantities": [{"quantity": "the mean surface energy of its two faces, in J/m²", "methods_and_checks": ["Single points, in VASP unless another code is named, on r²SCAN+rVV10 structures that the learned potential PET-MAD searched, at 0 K with static nuclei. One-shot HSE06 is HSE06's energy and levels on r²SCAN+rVV10's orbitals, without self-consistency. r²SCAN+rVV10's bare surface energies, as means over Wulff shapes, against 17 measured on oxides, nearly all by calorimetry on powders: 28% off on average (our mark is 25%), and 7 are too large in size; the changes between them are 79% off (mark 50%), and 37 of 49 go the right way. This missed our marks. The measurements disagree too: monoclinic ZrO2 has 3.45 J/m² by its heat of solution (Radha et al., 2009), and 1.93 by that of adsorbing water (Drazin and Castro, 2015). r²SCAN+rVV10's shifts of the outer atoms, against 18 from diffraction on TiO2, Al2O3, MgO and ZnO: 64% off on average (our mark is 40%), and 12 are too large in size; 16 of 18 have the right sign. This missed our marks. A search with twice the effort, from another seed, found a lower form, by over 0.02 J/m², in 0 of 40 bare films that keep their phase. The largest gain was 0.00 J/m², or 0% of their mean surface energy. The records give the forms so found, but a film with no such start may have missed as much."], "members": [{"member": "HfO2", "note": "It keeps its phase only while its symmetry is held.", "r²SCAN+rVV10": 1.612, "r²SCAN": 1.367, "PBEsol": 1.301, "LDA": 1.545, "one-shot HSE06": 1.261}, {"member": "ZrO2", "note": "It keeps its phase only while its symmetry is held. Its cut leaves two unlike faces.", "r²SCAN+rVV10": 1.503, "r²SCAN": 1.277, "PBEsol": 1.243, "LDA": 1.476, "one-shot HSE06": 1.209}], "agreement": {"margin": 0.02, "all methods": {"on_each_member's_sign": {"agree": 2, "disagree": 0}, "on_each_pair's_order": {"agree": 1, "disagree": 0}}, "r²SCAN against r²SCAN+rVV10": {"on_each_member's_sign": {"agree": 2, "disagree": 0}, "on_each_pair's_order": {"agree": 1, "disagree": 0}, "mean_difference": -0.236, "mean_absolute_difference_as_percent_of_the_mean_size": 15.1, "mean_absolute_difference_in_changes_between_members_as_percent_of_their_mean_size": 17.4}, "PBEsol against r²SCAN+rVV10": {"on_each_member's_sign": {"agree": 2, "disagree": 0}, "on_each_pair's_order": {"agree": 1, "disagree": 0}, "mean_difference": -0.285, "mean_absolute_difference_as_percent_of_the_mean_size": 18.3, "mean_absolute_difference_in_changes_between_members_as_percent_of_their_mean_size": 46.8}, "LDA against r²SCAN+rVV10": {"on_each_member's_sign": {"agree": 2, "disagree": 0}, "on_each_pair's_order": {"agree": 1, "disagree": 0}, "mean_difference": -0.047, "mean_absolute_difference_as_percent_of_the_mean_size": 3.0, "mean_absolute_difference_in_changes_between_members_as_percent_of_their_mean_size": 36.7}, "one-shot HSE06 against r²SCAN+rVV10": {"on_each_member's_sign": {"agree": 2, "disagree": 0}, "on_each_pair's_order": {"agree": 1, "disagree": 0}, "mean_difference": -0.323, "mean_absolute_difference_as_percent_of_the_mean_size": 20.7, "mean_absolute_difference_in_changes_between_members_as_percent_of_their_mean_size": 52.3}}}, {"quantity": "the film's energy over the compound's usual crystal, in meV per cation", "methods_and_checks": ["Single points, in VASP unless another code is named, on r²SCAN+rVV10 structures that the learned potential PET-MAD searched, at 0 K with static nuclei. One-shot HSE06 is HSE06's energy and levels on r²SCAN+rVV10's orbitals, without self-consistency. r²SCAN+rVV10's bare surface energies, as means over Wulff shapes, against 17 measured on oxides, nearly all by calorimetry on powders: 28% off on average (our mark is 25%), and 7 are too large in size; the changes between them are 79% off (mark 50%), and 37 of 49 go the right way. This missed our marks. The measurements disagree too: monoclinic ZrO2 has 3.45 J/m² by its heat of solution (Radha et al., 2009), and 1.93 by that of adsorbing water (Drazin and Castro, 2015). r²SCAN+rVV10's shifts of the outer atoms, against 18 from diffraction on TiO2, Al2O3, MgO and ZnO: 64% off on average (our mark is 40%), and 12 are too large in size; 16 of 18 have the right sign. This missed our marks. A search with twice the effort, from another seed, found a lower form, by over 0.02 J/m², in 0 of 40 bare films that keep their phase. The largest gain was 0.00 J/m², or 0% of their mean surface energy. The records give the forms so found, but a film with no such start may have missed as much."], "members": [{"member": "HfO2", "note": "It keeps its phase only while its symmetry is held.", "r²SCAN+rVV10": 625.0, "r²SCAN": 575.0, "PBEsol": 539.2, "LDA": 595.0, "one-shot HSE06": 556.1}, {"member": "ZrO2", "note": "It keeps its phase only while its symmetry is held. Its cut leaves two unlike faces.", "r²SCAN+rVV10": 537.2, "r²SCAN": 491.4, "PBEsol": 477.4, "LDA": 523.5, "one-shot HSE06": 493.0}], "agreement": {"margin": 3.0, "all methods": {"on_each_member's_sign": {"agree": 2, "disagree": 0}, "on_each_pair's_order": {"agree": 1, "disagree": 0}}, "r²SCAN against r²SCAN+rVV10": {"on_each_member's_sign": {"agree": 2, "disagree": 0}, "on_each_pair's_order": {"agree": 1, "disagree": 0}, "mean_difference": -47.9, "mean_absolute_difference_as_percent_of_the_mean_size": 8.2, "mean_absolute_difference_in_changes_between_members_as_percent_of_their_mean_size": 4.8}, "PBEsol against r²SCAN+rVV10": {"on_each_member's_sign": {"agree": 2, "disagree": 0}, "on_each_pair's_order": {"agree": 1, "disagree": 0}, "mean_difference": -72.8, "mean_absolute_difference_as_percent_of_the_mean_size": 12.5, "mean_absolute_difference_in_changes_between_members_as_percent_of_their_mean_size": 29.6}, "LDA against r²SCAN+rVV10": {"on_each_member's_sign": {"agree": 2, "disagree": 0}, "on_each_pair's_order": {"agree": 1, "disagree": 0}, "mean_difference": -21.9, "mean_absolute_difference_as_percent_of_the_mean_size": 3.8, "mean_absolute_difference_in_changes_between_members_as_percent_of_their_mean_size": 18.6}, "one-shot HSE06 against r²SCAN+rVV10": {"on_each_member's_sign": {"agree": 2, "disagree": 0}, "on_each_pair's_order": {"agree": 1, "disagree": 0}, "mean_difference": -56.6, "mean_absolute_difference_as_percent_of_the_mean_size": 9.7, "mean_absolute_difference_in_changes_between_members_as_percent_of_their_mean_size": 28.1}}}, {"quantity": "the film's gap, in eV", "methods_and_checks": ["Single points, in VASP unless another code is named, on r²SCAN+rVV10 structures that the learned potential PET-MAD searched, at 0 K with static nuclei. One-shot HSE06 is HSE06's energy and levels on r²SCAN+rVV10's orbitals, without self-consistency. The crystals' ionisation energies in HSE06, one-shot or self-consistent, against 9 from photoemission on oxides and GaN: 7% off on average (our mark is 10%), and 3 are too large in size; the changes between them are 71% off (mark 50%), and 24 of 27 go the right way. This missed our marks. A search with twice the effort, from another seed, found a lower form, by over 0.02 J/m², in 0 of 40 bare films that keep their phase. The largest gain was 0.00 J/m², or 0% of their mean surface energy. The records give the forms so found, but a film with no such start may have missed as much. One-shot gaps are wider than self-consistent ones by 10% in TiO2, 32% in CeO2, and within 5% of them in our other compounds that had both."], "members": [{"member": "HfO2", "note": "It keeps its phase only while its symmetry is held.", "r²SCAN+rVV10": 4.31, "one-shot HSE06": 5.57}, {"member": "ZrO2", "note": "It keeps its phase only while its symmetry is held. Its cut leaves two unlike faces.", "r²SCAN+rVV10": 4.0, "one-shot HSE06": 5.26}], "agreement": {"margin": 0.05, "one-shot HSE06 against r²SCAN+rVV10": {"on_each_member's_sign": {"agree": 2, "disagree": 0}, "on_each_pair's_order": {"agree": 1, "disagree": 0}, "mean_difference": 1.26, "mean_absolute_difference_as_percent_of_the_mean_size": 30.3, "mean_absolute_difference_in_changes_between_members_as_percent_of_their_mean_size": 0.0}}}, {"quantity": "the crystal's ionisation energy through the film's faces, as their mean, in eV", "methods_and_checks": ["Single points, in VASP unless another code is named, on r²SCAN+rVV10 structures that the learned potential PET-MAD searched, at 0 K with static nuclei. One-shot HSE06 is HSE06's energy and levels on r²SCAN+rVV10's orbitals, without self-consistency. The crystals' ionisation energies in HSE06, one-shot or self-consistent, against 9 from photoemission on oxides and GaN: 7% off on average (our mark is 10%), and 3 are too large in size; the changes between them are 71% off (mark 50%), and 24 of 27 go the right way. This missed our marks. A search with twice the effort, from another seed, found a lower form, by over 0.02 J/m², in 0 of 40 bare films that keep their phase. The largest gain was 0.00 J/m², or 0% of their mean surface energy. The records give the forms so found, but a film with no such start may have missed as much. One-shot gaps are wider than self-consistent ones by 10% in TiO2, 32% in CeO2, and within 5% of them in our other compounds that had both."], "members": [{"member": "HfO2", "note": "It keeps its phase only while its symmetry is held.", "r²SCAN+rVV10": 7.56, "one-shot HSE06": 8.27}, {"member": "ZrO2", "note": "It keeps its phase only while its symmetry is held. Its cut leaves two unlike faces.", "r²SCAN+rVV10": 7.47, "one-shot HSE06": 8.18}], "agreement": {"margin": 0.05, "one-shot HSE06 against r²SCAN+rVV10": {"on_each_member's_sign": {"agree": 2, "disagree": 0}, "on_each_pair's_order": {"agree": 1, "disagree": 0}, "mean_difference": 0.71, "mean_absolute_difference_as_percent_of_the_mean_size": 9.4, "mean_absolute_difference_in_changes_between_members_as_percent_of_their_mean_size": 0.0}}}, {"quantity": "the mean surface stress, in N/m", "methods_and_checks": ["Single points, in VASP unless another code is named, on r²SCAN+rVV10 structures that the learned potential PET-MAD searched, at 0 K with static nuclei. One-shot HSE06 is HSE06's energy and levels on r²SCAN+rVV10's orbitals, without self-consistency. It hasn't been checked against measurements. A search with twice the effort, from another seed, found a lower form, by over 0.02 J/m², in 0 of 40 bare films that keep their phase. The largest gain was 0.00 J/m², or 0% of their mean surface energy. The records give the forms so found, but a film with no such start may have missed as much."], "members": [{"member": "HfO2", "note": "It keeps its phase only while its symmetry is held.", "r²SCAN+rVV10": 5.78}, {"member": "ZrO2", "note": "It keeps its phase only while its symmetry is held. Its cut leaves two unlike faces.", "r²SCAN+rVV10": 5.08}]}]}